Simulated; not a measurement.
{"formula": "ErBi2O4Cl", "space_group": "P4/mmm", "property": "point defect", "of": {"defect": "interstitial H"}, "method": {"name": "HSE06 supercell at one k-point, with the atoms held where r²SCAN left them after a search in PBEsol, and corrected for its size", "program": "VASP 6.6.1, with our DFT code for the band gap and the permittivities, and pydefect 0.10.1 for the correction", "known_error": "Hydrogen's levels were 0.09 eV from measured ones on average in eight semiconductors."}, "notes": ["Charges from +1 to −1 were calculated, in a supercell of 64 atoms whose images lie 10.9 Å apart. There, at one mean-value k-point, away from Γ, VASP relaxed twelve defect structures with PBEsol, and then, with r²SCAN, the best at each charge that the defect held. A relaxation stops, often at its first step in the second functional, once it is predicted to gain under 4 meV more in the first or 8 meV in the second, and that gain is counted. One that runs out of steps may have up to 50 meV left. The size correction (after Kumagai and Oba) uses a static permittivity of 17 to 27 by axis.", "Only its likeliest places were calculated, so a lower one may have been missed. Only the nearest neighbours are listed, so longer bonds may be left out.", "A shallow level's depth isn't the hybrid's own, since the model takes its mass and permittivity from the study in r²SCAN. In such a compound of Bi, HSE06's gap may be too wide as well as too narrow, and the levels' depths err with it.", "The remaining notes are on the crystal's structure and ground state.", "Er is calculated as trivalent, with its 4f electrons held in the core, so their moment and levels are left out. Its PAW file is pslibrary's, regenerated with an added f projector that was set by agreement with VASP.", "The gap in r²SCAN is typically 20 to 30% too narrow, by our tests.", "With spin–orbit coupling a gap in r²SCAN is usually too narrow, so it needn't be nearer the real one than the gap without.", "The ground state's values with spin–orbit coupling are our DFT code's without it, plus the changes that VASP finds in r²SCAN, since our DFT code can't add it with our PAW files that hold 4f electrons in the core."], "caution": "Some of these results are doubtful; see the notes after them.", "structure": {"cell": {"a": 3.84, "c": 8.956}, "sites": [["Er", "1a", 0, 0, 0], ["Bi", "2h", 0.5, 0.5, 0.2761], ["O", "4i", 0, 0.5, 0.1513], ["Cl", "1b", 0, 0, 0.5]], "relaxed_in": "r²SCAN", "starting_structure": "a measured one from the Crystallography Open Database"}, "values": {"host_band_gap_eV": 2.45, "stable_charges": [1, 0], "transition_levels": [{"charges": "+1/0", "above_valence_band_eV": 2.45, "below_conduction_band_eV": 0.0, "kind": "shallow donor"}]}, "ground_state": {"method": "r²SCAN", "program": "our DFT code", "energy_above_hull_meV_per_atom": 0, "magnetic_order_without_4f_moments": "none"}, "notes_on_the_results": {"notes": ["VASP then ran HSE06 on two of the defect's structures and on the perfect cell, with the atoms held. Those are the states that were stable in r²SCAN or might become so, and the hybrid hasn't tested any other charge. The valence-band top is the perfect cell's highest level, moved by r²SCAN's step from its k-point to the true top, and the gap of 2.4 eV is HSE06's by our DFT code. These values leave out spin–orbit coupling, which narrows the ground state's gap by 0.16 eV. The 4f electrons of Er are held in the core, so any band edge, level or trapping that they would bring is left out.", "As the Fermi level rises through the gap, the defect's charge goes from +1 to 0. (+1/0) is shallow: no deeper state of its electron was found, and a hydrogen-like model with a calculated band mass of 0.28 free-electron masses binds it by under 0.01 eV. No negative state was found to be stable in the gap.", "Counting from the valence-band top, the study from r²SCAN's energies, in the same gap, has (+1/0) shallow, under 0.01 eV from the conduction-band bottom by a hydrogen-like model.", "At a charge of +1, it has 1 O at 0.99 Å.", "In HSE06 some of the charge is in a band at a charge of 0, so that state is left out.", "These further numbers aren't settled. A state at a charge of 0 isn't counted, since some of the charge is in a band. If it is counted, then by HSE06's own states, at +1 and 0, (+1/0) lies 0.56 eV inside the conduction band. The energy of so spread an electron depends on the cell. At its one k-point, the perfect crystal's lowest empty level lies 0.74 eV above the conduction-band bottom, and the electron gains up to 0.12 eV by exchange with itself.", "The remaining notes are on the crystal's structure and ground state.", "The ground state's band edges weren't searched for again with spin–orbit coupling, so its gap with that may be too wide."]}, "run_times": {"this_property": ["Our DFT code, r²SCAN single point, 2 runs (8 atoms): 7 s (72 k-points) and 8 s (294 k-points) on 4 vCPUs (AMD EPYC).", "Our DFT code, HSE06 single point with band energies (8 atoms, 72 k-points, bands at 2 k-points): 31 s on 16 vCPUs (AMD EPYC).", "Our DFT code, r²SCAN single point with band energies (8 atoms, 128 k-points, bands at 4 k-points): 10 s on 4 vCPUs (AMD EPYC).", "Our DFT code, r²SCAN DFPT Γ-point phonons, permittivity and Born charges with their ground state (8 atoms, 100 k-points, 400-point k-mesh for the field's response in a reduced basis, 1,176-point k-mesh for the sum of the electric susceptibility): 99 s on 16 vCPUs (AMD EPYC).", "pydefect, finite-size charge corrections, 13 runs: 2 to 3 s each on 4 vCPUs (AMD EPYC), summing to 28 s.", "Its runs, timed or not, include those on the perfect crystal, and the semilocal search for the defect's structures."]}}